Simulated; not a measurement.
{"formula": "Sc8CP3Se4", "space_group": "R-3m", "property": "orbital make-up of the electronic states", "method": {"name": "r²SCAN, with Löwdin's projections of the states", "program": "our DFT code", "known_error": "In our tests on 61 crystals, our DFT code and VASP agreed within 0.05 eV on a centre and 1 point on a share nine times in ten, but another choice of orbitals often changes a share by 10 to 60% of itself, and typically moves a centre by 0.1 eV, or by 0.3 for an early metal's d and 0.7 for a metal's p."}, "notes": ["Our DFT code projects the states on free atoms' orbitals, made orthogonal by Löwdin's method, and our own script averages over energy, so counts and shares are approximate.", "A shell's centre is the mean energy of the middle 80% of its filled states, over all its element's atoms, and its marks are the means around their 10% and 90% points. Its count includes its share of the bonds, so a formally empty shell has one too.", "Energies are from the Fermi level, and states are counted down to −17 eV. A shell may have gaps between its marks, so its centre is a mean and needn't be a level. Weight in a distant band can pull a mark far out, and the centre too.", "Densities of states are of both spins, and are converged to about 5%, except beside narrow peaks and in dips. Those at the Fermi level are averaged over about 0.1 eV, so beside a steep edge they take in its tail.", "The rest of the states lies in shells that aren't named, such as most elements' outer s, or in no orbital, as between the atoms. Most metals' empty p shells aren't projected on, so their neighbours' counts and shares take in part of that weight.", "The d shell of Sc is wide enough to take in part of the neighbours' states, so its weight in the filled states and at the Fermi level can be too high.", "These states are calculated without spin–orbit coupling, which would split Se 4p."], "structure": {"cell": {"a": 7.463, "c": 18.716}, "sites": [["Sc", "6c", 0, 0, 0.2576], ["Sc", "18h", 0.1549, 0.8451, 0.0714], ["C", "3a", 0, 0, 0], ["P", "9e", 0.5, 0, 0], ["Se", "3b", 0, 0, 0.5], ["Se", "9d", 0.5, 0, 0.5]], "relaxed_in": "r²SCAN", "starting_structure": "a calculated one from the Alexandria database"}, "values": {"filled_shells": {"Sc 3d": {"electrons_per_atom": 1.8, "centre_eV": -3.29, "lower_mark_eV": null, "upper_mark_eV": -0.5}, "C 2p": {"electrons_per_atom": 3.6, "centre_eV": -2.54, "lower_mark_eV": -3.8, "upper_mark_eV": -2.1}, "P 3p": {"electrons_per_atom": 4.1, "centre_eV": -3.49, "lower_mark_eV": -5.2, "upper_mark_eV": -2.4}, "Se 4p": {"electrons_per_atom": 4.8, "centre_eV": -4.45, "lower_mark_eV": -5.9, "upper_mark_eV": -2.7}}, "states_at_the_fermi_level_per_eV_per_atom": 0.36, "mean_states_per_eV_per_atom_in_ranges_from_the_fermi_level": {"−1.5 to 0 eV": 0.13, "−0.3 to 0 eV": 0.29, "0 to 0.3 eV": 0.38, "0 to 1.5 eV": 0.58}, "shares_at_the_fermi_level_percent": {"Sc 3d": 85, "Se 4p": 5, "P 3p": 3, "C 2p": 1, "the rest": 6}, "states_at_the_fermi_level_per_eV_per_atom_of_its_element": {"Sc 3d": 0.61, "C 2p": 0.055, "P 3p": 0.064, "Se 4p": 0.071}}, "ground_state": {"method": "r²SCAN", "program": "our DFT code", "energy_above_hull_meV_per_atom": 26, "magnetic_order": "none"}, "notes_on_the_results": {"notes": ["Part of Sc 3d lies far down, among the s bands, which pull its lower mark down to −8.4 eV, so that isn't given as a value.", "Within 1.5 eV of the Fermi level the density of states, per eV and atom and averaged over about 0.1 eV, is highest (1.08) at the upper end of that range. Within 1.5 eV of the Fermi level it is lowest (0.022) at −1.25 eV."]}, "run_times": {"this_property": ["Our DFT code, r²SCAN single point with density of states (16 atoms, 6×6×6 k-mesh, 11×11×11 k-mesh for the density of states): 19 s on 16 vCPUs (AMD EPYC)."]}}